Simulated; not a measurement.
{"formula": "Zn2TaN3", "space_group": "Cmc2_1", "property": "point defect", "of": {"defect": "Fe on Zn's site"}, "method": {"name": "r²SCAN supercell at one k-point, searched from several starting structures in PBEsol, relaxed in VASP, given its energies by single points in our DFT code, corrected for its size, and set against HSE06's band edges", "program": "VASP 6.6.1 for the supercells' structures, with our DFT code for their energies, our DFT code for the band edges and the permittivity, and pydefect 0.10.1 for the correction", "known_error": "Twenty-nine levels of Ti to Cu, nearly all in tetrahedral semiconductors, were 0.2 eV from measured ones on average, but both in gaps of over 3.5 eV were 0.8 too high; formation energies were 0.5 eV off for Schottky and Frenkel pairs, nearly all in halides, and a like calculation of neutral oxygen vacancies was 0.8 eV off. All those tests but the oxygen vacancies' had VASP's energies for the supercells, and not our DFT code's. The cells weren't relaxed again in our DFT code, which would usually change the energies only slightly. A capture's relaxation and emission peak are more sensitive to that."}, "notes": ["Charges from +4 to −2 were calculated, in a supercell of 72 atoms whose images lie 9.8 Å apart. There, at one mean-value k-point, away from Γ, VASP relaxed 33 defect structures with PBEsol, and then, with r²SCAN, the best at each charge that the defect held. A relaxation stops, often at its first step in the second functional, once it is predicted to gain under 4 meV more in the first or 8 meV in the second, and that gain is counted. One that runs out of steps may have up to 50 meV left. The size correction (after Kumagai and Oba) uses a static permittivity of 11.3 to 12.6 by axis.", "The remaining notes are on the crystal's structure and ground state.", "The gap in r²SCAN is typically 20 to 30% too narrow, by our tests."], "caution": "Some of these results are doubtful; see the notes after them.", "values": {"host_band_gap_eV": 3.5, "stable_charges": [2, 1, 0, -1], "transition_levels": [{"charges": "+2/+1", "above_valence_band_eV": 0.11, "below_conduction_band_eV": 3.38}, {"charges": "+1/0", "above_valence_band_eV": 2.09, "below_conduction_band_eV": 1.41}, {"charges": "0/-1", "above_valence_band_eV": 3.06, "below_conduction_band_eV": 0.43}], "formation_energy_with_fermi_level_at_valence_band_top_eV": {"+4": -0.61, "+2": -1.21, "+1": -1.1, "0": 0.99, "-1": 4.05, "-2": 7.84}, "formation_energy_with_fermi_level_in_mid_gap_eV": 0.65, "growth_for_these_energies": {"chemical_potentials_from_elements_at_0_K_eV": {"Fe": -0.13, "Zn": 0.0}, "in_equilibrium_with": ["elemental Zn", "solid Ta₃N₅ from the Materials Project", "solid FeZn₁₃ from the Materials Project"]}, "unpaired_electrons": {"+2": 4, "+1": 5, "0": 4, "-1": 3}, "capture_of_a_carrier": {"charge_before": 0, "captures": "hole", "zero_phonon_line_eV": 2.09, "relaxation_energy_eV": 0.45, "mean_phonon_energy_meV": 64, "huang_rhys_factor": null, "classical_barrier_to_nonradiative_capture_eV": null, "emission_peak_if_radiative_eV": 1.64, "emission_width_at_300_K_eV": 0.43}}, "structure": {"cell": {"a": 9.798, "b": 5.733, "c": 5.376}, "sites": [["Zn", "8b", 0.1721, 0.1616, 0], ["Ta", "4a", 0, 0.3298, 0.4902], ["N", "4a", 0, 0.3462, 0.8588], ["N", "8b", 0.1596, 0.1699, 0.3776]], "relaxed_in": "r²SCAN", "starting_structure": "a calculated one from the Materials Project"}, "ground_state": {"method": "r²SCAN", "program": "our DFT code", "energy_above_hull_meV_per_atom": 0, "magnetic_order": "none"}, "notes_on_the_results": {"notes": ["Aligned by the mean electrostatic potential, HSE06's valence-band top lies 0.60 eV below r²SCAN's, and its conduction-band bottom 0.25 eV above r²SCAN's, whose gap is 2.65 eV with the supercell's settings. These values leave out spin–orbit coupling, which narrows the ground state's gap by 0.04 eV. Unless it is said below, a deep level stays put while those edges move, so its depth changes by that edge's shift.", "The formation energies and levels are from single points in our DFT code with r²SCAN, at the same k-point, on the structures that VASP relaxed: the perfect cell's and the defect's at charges of +4, +3, +2, +1, 0, −1 and −2. The elements' energies are our DFT code's too, as the chemical potentials are. The structures, the spins, the orbitals that decide which states count and the relaxation that follows a capture are VASP's. So are r²SCAN's own gap and band edges above.", "At a charge of 0, with four unpaired electrons and 91% of the atoms' spin on one Fe, it has 4 N at 1.99 to 2.10 Å, where Zn had 4 N at 2.01 to 2.13 Å. At a charge of −1, with three unpaired electrons and 91% of the atoms' spin on one Fe, it has 4 N at 1.95 to 2.26 Å, where Zn had 4 N at 2.01 to 2.13 Å, and lies 0.4 Å off the site. At a charge of +1, with five unpaired electrons and 83% of the atoms' spin on one Fe, it has 4 N at 1.95 to 2.03 Å, where Zn had 4 N at 2.01 to 2.13 Å. At a charge of +2, with four unpaired electrons and 85% of the atoms' spin on one Fe, it has 4 N at 1.88 to 2.03 Å, where Zn had 4 N at 2.01 to 2.13 Å.", "By these energies the crystal can't form from N₂ at 1000 K and 1 bar (−1.03 eV for N), so the growth that needs the least of that gas is taken, whether or not it is the best.", "At a charge of 0 the defect can capture a hole from the valence-band top, which frees 2.09 eV. The atoms then move, by 1.6 amu^½ Å in mass-weighted distance, and give 0.45 eV to phonons, so the emission peaks at 1.64 eV. Of that relaxation, 0.14 eV is the correction for the cell's size, mostly for the ions' polarisation beyond it. The motion and its forces are only those within the cell. By the forces that set off that motion, the phonons' mean energy is 64 meV. That makes the band 0.40 eV wide at half its height in the cold, and 0.43 eV at 300 K. The classical barrier to capture and the Huang–Rhys factor are too sensitive to the small forces that were left on the initial structure to be given. Any error in HSE06's gap passes into these energies. Stiff modes rule the phonons' mean energy, so a Huang–Rhys factor made from it would be a lower bound. This isn't the light of a transition within Fe's own d or f shells, which wasn't calculated. In our tests in GaN, this method's emission peaks were 0.15 to 0.9 eV too low.", "Where Fe has a partly filled d or f shell, its levels are less sure, since r²SCAN misplaces such a shell. That near the valence-band top, and at so high a charge, (+2/+1) may not lie in the gap at all, given the error of the correction for the cell's size.", "These numbers aren't settled, and are only for information. With the Fermi level at the valence-band top, the formation energy came out at −1.11 eV at a charge of +3.", "With the Fermi level less than 1.10 eV above the valence-band top its energy is below zero, so it would form until it had pushed the Fermi level back.", "At a charge of +4, where it isn't stable, the last carriers may be the band's own, which only so small a cell holds near the defect. The size correction reaches 2.3 eV, so the energy at a charge of +4 is less sure. The level (+2/+1) lies inside r²SCAN's own valence band, and would leave the gap if it moved with that edge to HSE06's. An electron that might trap itself beside it wasn't sought. Only the nearest neighbours are listed, so longer bonds may be left out. HSE06 often makes so wide a gap too narrow, by a few tenths of an eV or, in the widest, by over 2 eV, so levels may lie further from one edge or both than is given, and one just inside the true gap may be missed. The edges' error also passes into the formation energies of charged states, and of those with a shallow or localised carrier."]}, "run_times": {"this_property": ["Our DFT code, r²SCAN single point, 9 runs: from 10 s (12 atoms, 72 k-points) to 48 s (72 atoms, 1 k-point) on 4 vCPUs, summing to 4.5 min.", "Our DFT code, HSE06 single point with band energies (12 atoms, 64 k-points, bands at 2 k-points): 38 s on 16 vCPUs (AMD EPYC).", "Our DFT code, r²SCAN single point with band energies (12 atoms, 126 k-points, bands at 4 k-points): 13 s on 4 vCPUs (AMD EPYC).", "Our DFT code, r²SCAN DFPT Γ-point phonons, permittivity and Born charges with their ground state (12 atoms, 90 k-points, further k-points of its own for the field's response): 39 s on 16 vCPUs (Intel Xeon).", "pydefect, finite-size charge corrections, 38 runs: 2 to 3 s each on 4 vCPUs, summing to 85 s.", "Its runs, timed or not, include those on the perfect crystal, and any on an element, but not those behind its hull of competing phases."]}}